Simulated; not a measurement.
{"what": "Modifying a surface, as before an etch: O replaced by 2 F, on bare rutile GeO₂(110)", "coverage": "6 exchanges in the cell, which is 5.6 per nm², or 1 for each (1×1) cell of the unreconstructed face", "series": "The coverage changes, through 1, 2, 3, 4, 6 and 9 in the cell.", "method": "Plane-wave PAW DFT in our DFT code, with a smooth cutoff centred on 570 eV, a Γ-centred 2×2 mesh, a dipole correction, and Gaussian smearing of 0.02 eV, extrapolated to zero. Slabs and gases were relaxed in r²SCAN+rVV10. RPBE, rev-vdW-DF2 and HSE06 are single points on the r²SCAN+rVV10 structures and lattice, and of those only rev-vdW-DF2 has dispersion. The cell keeps the untreated lattice, so a modified layer can be strained. Energies have no zero-point, thermal or spin–orbit terms, and none is a barrier. Each slab's energy had a search for lower electronic states, spin-polarised ones included (a lighter one in HSE06). Each gas is the lowest of a few shapes, in each functional's own lowest spin, which needn't be the measured ground state.", "starting_surface": "Ge₄₈O₉₆, over 107.1 Å². The slab was cut from the bulk crystal, with 4 trilayers, of which the lowest 2 are held. Its back is bare and relaxed. Binding on this face changes with the number of layers. On the bare slab, split water is bound about 0.1 eV (7%) more weakly than with five or six.", "search": "Basin hopping with short anneals, on the learned potentials PET-MAD-XS and PET-MAD-S (1.6), which have no spin, tried 20,341 structures, with the added atoms on the surface, in its bonds and beneath it. The lowest structures from other starting surfaces, at a lower coverage (repeated at other sites), at a neighbouring coverage (after a further search) and with other added elements were also tried here, first on a learned potential. The surface's own atoms could move, but none was added or lost beyond the exchange, which fixes only the net composition. A structure didn't count if a molecule had come off, if two like added atoms had bonded, if one lay among the held atoms, or if it stood over 6 Å above the starting top. DFT calculated 16 of them and relaxed 2, with PET-MAD-S choosing the optimiser's steps. The lowest in this cell needn't be the real surface's form, nor one that it can reach.", "known_errors": "This surface's values haven't been checked against measurements. On elemental metals, r²SCAN+rVV10 overbound 14 measured adatoms by a mean 12% of their bonds (0.41 eV), and RPBE erred by 5%. Against nine measured enthalpies of reactions among main-group gases, the bare electronic energies were off by a mean 2% (0.16 eV) in r²SCAN+rVV10, 8% in RPBE, 5% in rev-vdW-DF2 and 2% in HSE06. Against four of tungsten's fluorides, which also lack spin–orbit coupling, r²SCAN+rVV10 overbound by a mean 7% (0.9 eV). Removal energies haven't been checked against measurements, and aren't etch rates. They can jump by several eV between coverages, with how well the hole heals. Of about 1,600 whose remaining atoms another calculation also reached, a fifth were over 10% lower with the rest in its lowest known form. RPBE's removal energies can be far below the others'. In one test each on Si, TiN and HfO₂, relaxing the slabs in RPBE at its own volume raised them by 1, 5 and 19% (up to 0.65 eV), which closed under a fifth of that difference. A second search, twice as hard and from another seed, ended over 0.05 eV a cell above or below the first in 3 of 78 plain overlayers, and in 33 of 76 rebuilt layers. Those 33 differed by a median 3% of the mean reaction energy (0.04 eV), and four by over 10%. On the same structures and one k-point, VASP differed from our DFT code by a mean 0.7% in both 173 reaction energies (0.01 eV) and 100 removal energies (0.03 eV).", "lowest_structure_in_r²SCAN+rVV10": "The added atoms lie on the surface, and break none of its back bonds.", "reaction_energies_eV (negative is downhill)": [{"reaction": "O(surface) + 2 HF(g) → 2 F(surface) + H₂O(g)", "mean_from_the_starting_surface": {"r²SCAN+rVV10": -1.29, "RPBE": -0.58, "rev-vdW-DF2": -0.95, "HSE06": -0.96}, "methods_on_its_sign": "they agree", "mean_from_4_to_6_in_the_cell": {"r²SCAN+rVV10": -0.94, "RPBE": -0.21, "rev-vdW-DF2": -0.6, "HSE06": -0.57}}, {"reaction": "O(surface) + F₂(g) → 2 F(surface) + 1/2 O₂(g)", "mean_from_the_starting_surface": {"r²SCAN+rVV10": -4.43, "RPBE": -3.62, "rev-vdW-DF2": -3.94, "HSE06": -4.16}, "methods_on_its_sign": "they agree"}], "taking_off_an_atom": {"about": "The energy to take one atom of the surface into the gas, alone or with ligands from within 5 Å. PET-MAD-S ranked up to 12 unlike atoms that have enough within that reach, mostly with only their own and the nearest others, and DFT relaxed what the easiest of those left behind. That had no further search, so each value is an upper bound on its reaction's energy in this cell. A lone atom was taken from a modified site. Bonds and moves are net changes, since a like atom can drop into the hole. Only these products were tried.", "from_this_surface": [{"leaves_as": "GeF₄(g)", "its_unpaired_electrons_in_r²SCAN+rVV10": 0, "energy_eV": {"r²SCAN+rVV10": 4.51, "RPBE": 1.15, "rev-vdW-DF2": 3.33, "HSE06": 3.18}, "methods_on_the_sign": "they agree", "bonds_cut": {"Ge–O": 4, "Ge–F": 4}, "its_ligands": "It had 2 of its 4 ligands, and took 2 from other atoms.", "atoms_tried": 2, "largest_move_of_the_rest_Å": 0.44}]}, "the_modified_layer": {"about": "All in r²SCAN+rVV10, as means over each group. For the surface's own atoms, two numbers are the values before and after the modification. Bonds are judged by distance. A back bond joins two of the starting surface's atoms, other than H and terminal groups, and counts as broken once it's 25% longer or another atom has gone into it. ICOHP (more negative for a stronger covalent bond, and not a bond energy) and the bond order ICOBI come from our DFT code's own, still provisional projection, and compare only between bonds of the same elements. Bader's charges are left out where their basins are in doubt. Löwdin's depend on the projection, and show only trends.", "added_atoms": [{"atoms": "6 F, bonded to 2 Ge", "height_over_those_Å": 1.27, "Bader_charge_e": -0.71, "Löwdin_charge_e": -0.39, "F–Ge": {"length_Å": 1.913, "ICOHP_eV": -4.56, "ICOBI": 0.38}}, {"atoms": "6 F, bonded to 1 Ge", "height_over_those_Å": 1.72, "Bader_charge_e": -0.7, "Löwdin_charge_e": -0.47, "F–Ge": {"length_Å": 1.721, "ICOHP_eV": -7.67, "ICOBI": 0.65}}], "lowest_and_highest_added_atom_over_the_starting_top_Å": [-0.08, 0.51], "mean_distance_to_the_nearest_like_added_atom_Å": {"F": 2.87}, "the_surface's_atoms": [{"atoms": "6 Ge, bonded to 1 F of the added atoms", "rise_Å": 0.25, "Bader_charge_e": [2.53, 2.63], "change_of_Löwdin_charge_e": 0.03, "back_bonds_an_atom": {"before": 5.0, "kept": 5.0}, "kept_back_bonds": {"to": "O", "length_Å": [1.852, 1.918], "ICOHP_eV": [-6.25, -5.32], "ICOBI": [0.613, 0.491]}}, {"atoms": "6 Ge, bonded to 2 F of the added atoms", "rise_Å": -0.27, "Bader_charge_e": [2.55, 2.66], "change_of_Löwdin_charge_e": 0.11, "back_bonds_an_atom": {"before": 6.0, "kept": 4.0, "lost_in_the_exchange": 2.0}, "kept_back_bonds": {"to": "O", "length_Å": [1.972, 1.846], "ICOHP_eV": [-4.6, -6.36], "ICOBI": [0.426, 0.576]}}], "broken_back_bonds_in_the_cell": 0}, "levels_eV": {"about": "The edges are the highest filled and lowest empty levels on the mesh, from the vacuum over the top face. The whole slab's are often states of its untreated back, so the upper half's take only levels with a third or more of their weight above about the starting slab's middle, and can jump by 1 eV or more as a level crosses that share. They are a thin slab's, which may be surface states, and aren't the bulk's ionisation energy or electron affinity.", "edges": {"r²SCAN+rVV10": {"before": {"whole_slab": [-8.27, -5.98], "upper_half": [-8.28, -5.98]}, "after": {"whole_slab": [-9.59, -7.19], "upper_half": [-9.74, -6.49]}}, "HSE06": {"before": {"whole_slab": [-9.12, -5.65], "upper_half": [-9.13, -5.65]}, "after": {"whole_slab": [-10.52, -6.93], "upper_half": [-10.74, -6.22]}}}, "rise_of_the_vacuum_level_over_the_held_atoms'_potential": {"r²SCAN+rVV10": 1.34, "RPBE": 1.36, "rev-vdW-DF2": 1.32, "HSE06": 1.42}}, "other_structures": {"others_that_r²SCAN+rVV10_relaxed_to_within_0.01_to_0.2_eV_a_cell": 0, "some_with_other_sites_or_bonds (which needn't be the next lowest)": [{"r²SCAN+rVV10_energy_above_this_one_eV_a_cell": 0.82, "added_atoms": "6 F bonded to 1 Ge; 4 F bonded to 2 Ge; 2 F bonded to 2 Ge, with at least one of those over 0.6 Å above it. Broken bonds of the surface's own: 0."}]}, "structure": {"about": "Relaxed in r²SCAN+rVV10, in Cartesian Å, and without its 102 deepest atoms.", "cell": [[10.619, 0.0, 0.0], [3.333, 10.083, 0.0], [0.0, 0.0, 31.0]], "added": ["F 2.83 5.88 14.43", "F 7.48 9.24 14.43", "F 6.47 0.84 14.43", "F 11.12 4.20 14.43", "F 5.15 7.56 14.43", "F 8.80 2.52 14.43", "F 4.65 3.36 13.85", "F 9.30 6.72 13.85", "F 2.32 1.68 13.85", "F 10.62 0.00 13.85", "F 11.62 8.40 13.85", "F 6.97 5.04 13.85"], "others": ["Ge 11.12 4.20 12.71", "Ge 2.83 5.88 12.71", "Ge 7.48 9.24 12.71", "Ge 6.47 0.84 12.71", "Ge 8.80 2.52 12.71", "Ge 5.15 7.56 12.71", "O 9.22 4.38 12.63", "O 4.57 1.02 12.63", "O 3.26 7.74 12.63", "O 5.58 9.42 12.63", "O 6.90 2.70 12.63", "O 10.69 2.34 12.63", "O 2.40 4.03 12.63", "O 8.37 0.66 12.63", "O 7.05 7.39 12.63", "O 11.55 6.06 12.63", "O 9.37 9.07 12.63", "O 4.72 5.71 12.63", "Ge 5.81 4.20 12.59", "Ge 10.46 7.56 12.59", "Ge 1.16 0.84 12.59", "Ge 3.49 2.52 12.59", "Ge 8.14 5.88 12.59", "Ge 12.79 9.24 12.59", "O 13.95 10.08 11.44", "O 2.32 1.68 11.44", "O 4.65 3.36 11.44", "O 6.97 5.04 11.44", "O 9.30 6.72 11.44", "O 11.62 8.40 11.44", "O 8.80 2.52 10.75", "O 11.12 4.20 10.75", "O 2.83 5.88 10.75", "O 5.15 7.56 10.75", "O 7.48 9.24 10.75", "O 6.47 0.84 10.75"]}, "run_times": ["r²SCAN+rVV10 relaxation of the starting surface in our DFT code, with other functionals' single points (144 atoms): 1,311 s on 16 vCPUs (Intel Xeon).", "r²SCAN+rVV10 relaxations of a gas in our DFT code, with other functionals' single points, 5 runs (2 to 5 atoms): 71 to 1,851 s each on 8 vCPUs (AMD EPYC).", "relaxations with the treatment undone, on the learned potential PET-MAD-S (1.6): 108 s on 16 vCPUs (Intel Xeon 6975P-C).", "HSE06 single points in our DFT code, from r²SCAN+rVV10's states, 2 runs (144 to 150 atoms): 51 to 75 s each on one H100.", "basin hopping on the learned potentials PET-MAD-XS and PET-MAD-S (1.6), 3 runs (150 atoms): 6,227 to 7,477 s each on 16 vCPUs (AMD EPYC, Intel Xeon).", "r²SCAN+rVV10 relaxations of a coverage's candidates in our DFT code, with other functionals' single points (150 atoms): 1,580 s on 16 vCPUs (AMD EPYC).", "relaxations with a learned potential, and not DFT, 3 runs (150 atoms): 1 to 4 s each on one shared H100.", "r²SCAN+rVV10 relaxations of the surfaces that products leave behind, in our DFT code, with other functionals' single points (145 atoms): 1,043 s on 16 vCPUs (Intel Xeon 6975P-C)."]}